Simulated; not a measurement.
{"formula": "Ba2V4Te3O18", "space_group": "C2/c", "property": "the gap in a hybrid whose share of exact exchange follows the crystal's screening", "method": {"name": "a dielectric-dependent hybrid, starting from the crystal as relaxed in r²SCAN", "program": "dft", "run_in": "DD-r²SCANH with spin–orbit coupling", "in_general": "DD-r²SCANH is r²SCAN with a share 1/ε∞ of exact exchange at every range. Elements beyond Ni bring spin–orbit coupling, except beside some lanthanides. Zero-point motion, narrowing wide gaps by up to 1 eV, is omitted. Allowing for both, over 39 solids (Riemelmoser et al., 2026, Nat. Commun. 17, 8323) its mean error was 0.1 eV for gaps under 4.5 eV and 0.4 above. HSE06 rivals it only below 2 eV. The DFT code gives the permittivity and the levels, and our own scripts find the band edges among them.", "caveats": ["This hybrid has no fitted number, but its authors chose r²SCAN as its base by agreement with measured band gaps, and this crystal may have been among those compared."]}, "notes": ["The DFT code calculated the crystal as relaxed in r²SCAN, with no atom moved, in the dielectric-dependent hybrid DD-r²SCANH, which here is r²SCAN with 25.0% exact exchange at every range."], "structure": {"cell": {"a": 19.897, "b": 5.672, "c": 14.824, "beta": 99.09}, "sites": [["Ba", "8f", 0.1648, 0.0761, 0.2937], ["V", "8f", 0.0169, 0.1014, 0.101], ["V", "8f", 0.2264, 0.0269, 0.0881], ["Te", "4e", 0, 0.635, 0.25], ["Te", "8f", 0.1102, 0.3965, 0.9681], ["O", "8f", 0.0264, 0.1814, 0.9822], ["O", "8f", 0.0442, 0.1438, 0.6848], ["O", "8f", 0.054, 0.2205, 0.3764], ["O", "8f", 0.0793, 0.278, 0.1483], ["O", "8f", 0.0909, 0.3157, 0.843], ["O", "8f", 0.167, 0.1209, 0.9872], ["O", "8f", 0.1962, 0.1863, 0.6443], ["O", "8f", 0.1942, 0.4258, 0.4359], ["O", "8f", 0.2371, 0.252, 0.1593]], "relaxed_in": "r²SCAN", "starting_structure": "a measured one from the Crystallography Open Database"}, "values": {"band_gap_by_DD-r²SCANH_in_eV": 5.15, "excess_of_the_least_direct_gap_over_the_band_gap_by_DD-r²SCANH_in_eV": 0.05, "electronic_permittivity_by_r²SCAN": 4.0}, "notes_on_the_results": {"notes": ["That share is the inverse of the electronic permittivity, which by perturbation theory in r²SCAN is 4.00, the mean of the principal values 3.70, 4.03 and 4.28.", "Band gap in DD-r²SCANH, with spin–orbit coupling: 5.15 eV, indirect, from the zone-boundary point k = (0.5, 0.5, 0) to a point near k = (0, 0.17, 0). The least direct gap is 5.20 eV, at the zone-boundary point k = (0.5, 0.5, 0). Without the coupling the band gap is 5.16 eV. The change that the coupling makes was found on a coarser k-mesh. Here k is in the reciprocal axes of the conventional cell."]}, "run_times": {"this_calculation": ["r²SCAN DFPT permittivity and Born charges with their ground state (54 atoms, 15 k-points, further k-points of its own for the field's response): 47 s on 16 vCPUs (AMD EPYC).", "r²SCAN0 single point with band energies, 2 runs (54 atoms): 5.6 min (10 k-points, bands at 5 k-points) and 6.2 min (9 k-points, bands at 6 k-points) on 32 vCPUs (AMD EPYC).", "r²SCAN+SOC single point with band energies (54 atoms, 10 k-points, with a search for the band edges over many further k-points): 1.9 min on 16 vCPUs (Intel Xeon).", "r²SCAN0+SOC single point with band energies (54 atoms, 9 k-points, bands at 3 k-points): 29 min on 32 vCPUs (AMD EPYC).", "Together these used 23 vCPU-hours."]}}